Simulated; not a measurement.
{"formula": "Ta7Ru6B8", "space_group": "P6/m", "property": "barrier to an atom's migration", "of": {"atom": "B", "mechanism": "vacancy", "path": "the easiest"}, "method": {"name": "r²SCAN in a supercell, on paths from nudged elastic bands in the learned potential PET-MAD", "program": "The DFT code, with UPET 0.3.1 and ASE 3.30 for the paths", "known_error": ""}, "notes": ["The barrier is the least energy, above the lowest form of one isolated vacancy, at which the hops that were found join into an endless path. The energy to make the vacancy, its binding to other defects, and zero-point motion are left out.", "The supercell has 63 atoms and repeats every 9.3 Å, with the crystal's lattice held. The vacancy is neutral, since the crystal is a metal.", "The potential's own figures come from structures that the learned potential PET-MAD relaxed and DFT didn't. The potential was trained on r²SCAN.", "An element's sites are numbered in the order in which the structure lists them.", "The search follows a limited number of forms and hops, and can miss a lower path.", "Fixed settings of the search for hops, unless a run says otherwise: BFGS relaxes the defect's forms to 0.015 eV/Å or for 150 steps, whichever comes first. Each hop is first relaxed halfway along, in up to 5 of the roomiest ways past the atoms in between. Only hops that may bear on a barrier, and a few more, get a band, by one of those ways. Another way gets one only if its middle lies below that band's top, so a lower way can be missed. A band starts with 5 to 9 images between its ends, and has springs of 1 eV/Å² and the improved tangent. FIRE moves it to 0.3 eV/Å or for 25 steps, and then, with its top image climbing and looser limits for the others, to 0.04 eV/Å or for 80 steps. A band that passes a resting place is split there. A top image that hasn't settled is then moved on its own, by BFGS. A hop is given up if its ends relax to other places, if over 0.12 eV/Å is left on its top image, or if an atom jumps over 2.2 Å between images. In a larger cell BFGS relaxes each form and saddle to 0.01 eV/Å or for 110 steps, with a saddle kept from moving along its unstable mode, or along its band if none is found. It counts as lost there if its fastest atom's distance to one of its 4 nearest neighbours changes by over 0.3 Å. Any band still running 120 minutes into the search is stopped, and so is any relaxation at 180 minutes.", "Fixed settings of the denser bands in PET-MAD: up to 12 hops that still have no saddle, and may decide the easiest path or the barrier that was asked for, get such bands from two starts, and keep the lower. Those have 7 to 35 images between their ends, whatever number the run has set, and springs of 5 eV/Å². FIRE moves them whole for up to 250 steps, and only then do their top images climb, by BFGS. They are given up 220 minutes into the search, and in this potential the search's other two limits on time are 180 minutes longer than usual.", "Fixed settings of DFT's correction of a hop: it takes up to 10 quasi-Newton steps, which start from the potential's force constants and move no atom over 0.2 Å. They end once the next is predicted to change the energy by under 0.02 eV, or 0.06 after the last that is allowed, and that change is added. A saddle whose first forces reach 0.15 eV/Å (rms) is also tested by a step off it, if any step is left.", "The values leave out spin–orbit coupling."], "caution": "Some of these results are doubtful; see the notes after them.", "structure": {"cell": {"a": 9.525, "c": 3.103}, "sites": [["Ta", "1a", 0, 0, 0], ["Ta", "6j", 0.0866, 0.3626, 0], ["Ru", "6k", 0.1535, 0.6397, 0.5], ["B", "2c", "1/3", "2/3", 0], ["B", "6k", 0.0653, 0.8464, 0.5]], "relaxed_in": "r²SCAN", "starting_structure": "a calculated one from the Materials Project"}, "values": {"barrier_by_its_own_sites_alone_eV": 3.38, "path_crosses_the_crystal": "in the ab plane", "hops_calculated_in_DFT": [{"between": "B1 and B1", "length_Å": 5.5, "direction": "along ⟨1 −1 0⟩", "saddle_above_the_lowest_form_eV": 3.38}], "energy_above_the_lowest_form_eV": {"B2": 0.0, "B1": 0.14}, "neighbours_of_the_moving_atom": {"at_the_limiting_saddle": "2 Ru at 1.94 Å and 2 Ta at 2.13 Å", "nearest_other_atom_there": "Ru at 2.55 Å", "nearest_Ru_there_had_they_not_moved": "1.72 Å", "nearest_Ru_when_it_is_on_its_lattice_site": "6 at 2.23 Å"}, "by_the_learned_potential_alone": {"barrier_by_its_own_sites_alone_without_size_correction_eV": 2.76, "energies_along_the_limiting_hop_without_size_correction_eV": [0.0, 0.48, 1.59, 2.47, 2.75, 2.18, 2.76, 2.49, 1.59, 0.48, 0.0], "limiting_hop_bows_by_Å": 0.4}}, "ground_state": {"method": "r²SCAN", "program": "dft", "energy_above_hull_meV_per_atom": 0, "magnetic_order": "none"}, "notes_on_the_results": {"notes": ["Only hops between B's own sites were tried, and the limiting one is 5.50 Å long, while Ta has like sites 2.36 Å from them. A path by way of those is probably lower, so this needn't be B's real barrier. In three zinc-blende alloys, an ion's barrier by such long hops was 1.7 to 2.3 times that by short ones, at a composition where it had most of the sites.", "As the potential relaxes it in this supercell, without DFT, the vacancy is lowest at B1. It is 0.15 eV higher at B2.", "The potential's figures are counted from its own lowest form, which it puts 0.15 eV below the one that is lowest in r²SCAN.", "The search found no way from B2 onto the endless path that is as low as the path itself, whose forms lie about 0.1 eV or more above that one. That difference is part of the barrier, which therefore suits vacancies that have had time to settle among their forms. One that is already on the path moves more easily.", "The barrier isn't corrected for the strain between the defect and its periodic copies, which is often worth 0.1 eV. The potential's correction, from a cell of 189 atoms (13.3 Å), wasn't applied, since the potential misses r²SCAN's energy for a form or saddle here by over 0.2 eV. With the larger cell's energies, the potential's own barrier would go from 2.76 to 2.56 eV. No elastic band was run there, and its forms and saddles were only relaxed again, so one of them may have turned into another.", "In the potential, and before any correction for the cell's size, the limiting hop has a resting place on the way, 0.58 eV below the saddle.", "On the potential's vacancy and saddle, r²SCAN found forces of 0.20 eV/Å (rms). Relaxing them in r²SCAN moved atoms by up to 0.06 Å. That took 1 step for the vacancy and 1 step for the saddle.", "Of 10 candidate hops, the potential has a finished band for 8. The search dropped 2 of the 10 beforehand, for lying over about 5 eV halfway or for sliding to another resting place. With no correction for the cell's size, it has the limiting hop's top at 2.76 eV. The lowest hops that this calculation left to the potential are one from B2 to B2, of 1.85 Å along ⟨1 −2 0⟩, with its top at 1.87 eV; one from B1 to B1, of 3.10 Å along c, at 4.06 eV; one from B2 to B2, of 3.10 Å along c, at 4.74 eV.", "Joining hops into one network in all three directions takes 4.44 eV, by a calculation that rests partly on structures which only the potential relaxed. The 4.44 eV is by B's own sites alone, and a path by way of Ta's is probably lower.", "In the supercell the potential has 2.76 eV for the saddle that limits its own easiest path, and on the same structures, with no atom moved, a second potential, PET-OMat, has 3.38 eV."]}, "run_times": {"this_property": ["The learned potential PET-MAD, relaxations and nudged elastic bands for a vacancy's hops, then single points of the smaller cell in PET-OMat (62 atoms, at least 8 paths, minima and saddles relaxed again with 188 atoms): 24 min on 16 vCPUs (AMD EPYC).", "The learned potential PET-MAD, finite-difference Hessian to precondition DFT's steps, 3 runs (62 atoms): 56 to 60 s each on 4 vCPUs (AMD EPYC), summing to 2.9 min.", "r²SCAN single point, 7 runs (62 atoms, 5×5×5 k-mesh): 33 s to 2.7 min each on 16 vCPUs (AMD EPYC), summing to 10 min.", "Together these used 9.2 vCPU-hours."]}}